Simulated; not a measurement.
{"film": "amorphous TiSi₂O₆", "guest": "Cr", "charge": "+2", "method": "Plane-wave PAW DFT in our DFT code, at Γ, in fixed periodic cells with one added atom of the guest. Many starts were proposed by a learned potential, and r²SCAN found every structure here, with a cutoff of 330 eV, coarse grids and a held total spin. Energies are single points at those structures, with a free spin and the program's search for lower electronic states, in r²SCAN, r²SCAN+rVV10 and PBEsol at 570 eV, and in HSE06 and DD-PBE0 at 510 eV. (The cutoffs are smooth, and the program's warnings quote their upper ends, 10% higher.) Another method may prefer another site, spin or path than r²SCAN's. DD-PBE0 is PBE0 with 1/ε∞ of exact exchange, here 0.37. A full shell with a wide gap was tested for a magnetic state only in r²SCAN. There is no spin–orbit coupling, and no thermal or zero-point term. A cell's highest filled and lowest empty Kohn–Sham levels are given where they lie at the guest, shifted for its images, which can put them outside the gap.", "cells": "The film is modelled by 5 periodic cells, with no surface, which were chosen from 8 for a low energy and a wide gap. They were quenched from the melt, with springs to keep hot anions from pairing: 3 by the learned potential NEP89, under 1 GPa, at a median of about 10 K/ps and 2 by the learned potential PET-MAD-S 1.6 at a median of about 300 K/ps. The learned potential PET-MAD-S 1.6 then annealed each briefly and kept whichever of 210 or more local disturbances lowered it, and r²SCAN+rVV10 relaxed it to zero stress. This record uses 2 of them.", "check_against_measurements": "This film and charge haven't been checked. In the method's main check, which it missed, singly charged ions' barriers in SiO₂ and As₂Se₃ were about a quarter too low. Six looser comparisons were from 56% too low to 31% too high, and four disputed or doubtful measurements were missed by factors of 2 to 9.", "known_errors": "Cells' barriers scatter by a median 21% of their mean. A missed chain leaves a barrier too high, and a missed site too low. Searched twice as hard from another seed, 11 barriers under 2.8 eV moved by a mean of 7% (37% at worst). Higher ones are usually too high: 11 moved by a mean of 12% (39% at worst), mostly downwards. The RPA, at r²SCAN's structures, differed from 113 full shells' barriers by a mean of 4%, and VASP's r²SCAN from 14 barriers by 1%. In cells four times as large, 9 barriers at charge +1 moved by a mean of 1.4%, and 3 other saddles weren't found again. Real films have rarer and deeper traps, and other defects, than a few small cells do.", "film_alone": {"atoms_in_a_cell": {"O": 72, "Si": 24, "Ti": 12}, "density_g_per_cm3": 2.47, "r²SCAN_permittivity_at_Γ_as_a_median_of_three_cells": {"static": 5.7, "optical": 2.7}, "gap_at_Γ_eV": {"r²SCAN": 3.78, "r²SCAN+rVV10": 3.78, "PBEsol": 3.38, "HSE06": 5.08, "DD-PBE0": 7.1}}, "definitions": "A cell's barrier is the highest top on the lowest chain of hops found that takes the guest from its lowest site to a site at least 10 Å away, and counts from the lowest site. The search, in r²SCAN, pulled the guest from the low sites in many directions, ran elastic bands between some of them, converged the saddles that mattered, and relaxed to both sides of each. The other methods were run only at the first site and r²SCAN's one or two highest tops, so they can miss their own highest. It's that atom's own barrier, with no field and no other defect. The charge is the whole cell's, and the barrier has no correction for its images. The film's strain energy is that of its atoms as they stand, with the guest taken away, over the untouched film. Its lasting change compares the last site with the first, each emptied and relaxed. Two of the film's atoms count as bonded up to 0.33 Å over their covalent radii's sum, unless both are Si, Ge, B or P and they share two or more N, O or C neighbours. A bond is listed as broken or made only if their distance also changes by over 0.5 Å, and a metal's contacts with metals, Si or Ge aren't listed.", "this_charge's_mean_energy_over_the_stablest_at_mid-gap_eV": {"r²SCAN": 0.0, "HSE06": 0.0}, "mean_barrier_eV": {"r²SCAN": 1.58, "r²SCAN+rVV10": 1.57, "PBEsol": 1.51, "HSE06": 1.73, "DD-PBE0": 1.77}, "methods_spread_percent_of_r²SCAN's": 16, "methods_agree_on_the_cells'_order": true, "rates": {"about": "log₁₀ of the rate a second of such a move, from each method's mean barrier, with an assumed prefactor of 10¹³ a second, no field, and the film and the charge unchanged. An error of 0.2 eV is 1.5 powers of ten at 400 °C.", "100 °C": {"r²SCAN": -8.3, "r²SCAN+rVV10": -8.2, "PBEsol": -7.4, "HSE06": -10.4, "DD-PBE0": -10.9, "r²SCAN's_slowest_and_fastest_cells": [-14.4, -2.4]}, "400 °C": {"r²SCAN": 1.2, "r²SCAN+rVV10": 1.2, "PBEsol": 1.7, "HSE06": 0.0, "DD-PBE0": -0.3, "r²SCAN's_slowest_and_fastest_cells": [-2.2, 4.5]}}, "by_cell": {"cell 1": {"search": "15 paths that a learned potential proposed, 715 pulls and 16 bands met 290 sites and 68 converged saddles, in 26,028 force calls, of which the last 9,185 gained little or nothing.", "barrier_eV": {"r²SCAN": 2.03, "r²SCAN+rVV10": 2.01, "PBEsol": 1.83, "HSE06": 2.4, "DD-PBE0": 2.57}, "r²SCAN": {"lowest_site": {"film's_bonds_changed": {"broken": {"Ti–O": 2}, "made": {"Ti–O": 3}}, "neighbours_Å": "O 1.86, O 1.92, O 1.97, O 1.97, O 2.02, O 2.13", "guest's_Bader_charge_e": 1.89, "cell's_moment_μB": 2.0, "guest's_Hirshfeld_moment_μB": 2.55, "film's_strain_energy_eV": 5.3, "atoms_within_3.6_Å_of_the_guest_xyz": "O -1.84 -0.29 0.08; O 0.27 -0.66 1.79; O -0.06 1.87 0.60; O 0.03 0.69 -1.85; O 0.27 -1.94 -0.50; O 2.13 0.01 0.00; Ti 1.93 -1.84 0.36; Ti -0.31 2.58 -1.22; Ti 0.01 0.35 3.20; Ti -3.03 0.14 1.25; Ti -0.95 -2.92 -1.51; Si 0.78 2.98 1.51; O -2.10 2.52 -1.33; Si 3.38 0.74 -0.85; Si 0.10 1.05 -3.41"}, "highest_top": {"distance_from_the_lowest_site_Å": 2.5, "film's_bonds_changed_since_then": {"broken": {"Ti–O": 1}, "made": {"Ti–O": 2}}, "neighbours_Å": "O 1.91, O 1.91, O 1.93, O 2.09, O 2.27, O 2.28", "guest's_Bader_charge_e": 1.8, "cell's_moment_μB": 4.0, "guest's_Hirshfeld_moment_μB": 2.82, "film's_strain_energy_eV": 5.58, "atoms_within_3.6_Å_of_the_guest_xyz": "O 1.42 0.85 0.94; O 1.35 -0.31 -1.32; O -0.47 1.73 -0.72; O -1.07 -1.24 -1.30; O -2.08 0.34 0.85; O 0.04 -2.16 0.72; Si -1.28 -2.47 -0.21; Ti -1.76 2.16 0.40; Ti 0.29 -1.09 -2.62; Ti 3.03 0.40 -0.57; O -0.72 2.78 1.86; Ti 1.45 2.36 2.04; O -2.58 -2.21 0.70; Si -3.12 -0.84 1.38"}, "hops": [{"top_eV": 1.52, "top_is": "the highest point of a pull or a band, as no saddle converged", "neighbours_at_the_top_Å": "O 1.81, O 1.87, O 1.95, O 1.99", "next_site_eV": 1.48, "neighbours_there_Å": "O 1.88, O 1.91, O 1.92, O 2.08, O 2.27, O 2.29", "guest_moves_Å": 2.6, "film's_largest_move_Å": 0.8, "lesser_sites_passed": 3}, {"top_eV": 2.03, "neighbours_at_the_top_Å": "O 1.91, O 1.91, O 1.93, O 2.09, O 2.27, O 2.28", "next_site_eV": 0.51, "neighbours_there_Å": "O 1.90, O 1.93, O 1.94, O 2.10, O 2.10, O 2.32", "guest_moves_Å": 0.2, "film's_largest_move_Å": 1.7}, {"top_eV": 0.78, "neighbours_at_the_top_Å": "O 1.90, O 1.92, O 1.96, O 2.12, O 2.35", "next_site_eV": 0.93, "neighbours_there_Å": "O 1.88, O 1.93, O 1.94, O 2.10, O 2.13, O 2.55", "guest_moves_Å": 0.0, "film's_largest_move_Å": 0.9, "lesser_sites_passed": 2}, {"top_eV": 1.91, "neighbours_at_the_top_Å": "O 1.92, O 1.96, O 2.07, O 2.30, O 2.62", "next_site_eV": 1.03, "neighbours_there_Å": "O 2.04, O 2.05, O 2.09, O 2.27, O 2.36", "guest_moves_Å": 3.4, "film's_largest_move_Å": 1.2, "lesser_sites_passed": 1}, {"top_eV": 1.84, "top_is": "the highest point of a pull or a band, as no saddle converged", "neighbours_at_the_top_Å": "O 2.04, O 2.07, O 2.07, O 2.10", "next_site_eV": 1.56, "neighbours_there_Å": "O 2.00, O 2.00, O 2.06, O 2.16", "guest_moves_Å": 2.3, "film's_largest_move_Å": 1.2, "lesser_sites_passed": 1}, {"top_eV": 1.9, "neighbours_at_the_top_Å": "O 1.99, O 2.01, O 2.11, O 2.27, O 2.36", "next_site_eV": 1.11, "neighbours_there_Å": "O 1.86, O 1.94, O 1.95, O 2.06, O 2.10, Ti 2.45", "guest_moves_Å": 4.0, "film's_largest_move_Å": 0.7, "lesser_sites_passed": 4}], "film's_bonds_changed_at_the_end": {"broken": {"Ti–O": 3}, "made": {"Ti–O": 3}}, "lasting_change_in_the_film_eV": -1.69}}, "cell 2": {"search": "246 pulls and 10 bands met 105 sites and 31 converged saddles, in 8,302 force calls, of which the last 3,923 gained little or nothing.", "barrier_eV": {"r²SCAN": 1.14, "r²SCAN+rVV10": 1.12, "PBEsol": 1.19, "HSE06": 1.06, "DD-PBE0": 0.97}, "r²SCAN": {"lowest_site": {"film's_bonds_changed": {"made": {"Ti–O": 1}}, "neighbours_Å": "O 1.99, O 2.04, O 2.06, O 2.17", "guest's_Bader_charge_e": 1.51, "cell's_moment_μB": 4.0, "guest's_Hirshfeld_moment_μB": 3.67, "highest_filled_level": {"over_the_film's_valence_edge_eV": 0.57, "share_on_the_guest": 0.81}, "film's_strain_energy_eV": 2.16, "atoms_within_3.6_Å_of_the_guest_xyz": "O -1.83 0.54 -0.56; O -0.58 0.81 1.78; O 0.68 -0.49 -1.89; O 1.07 -1.89 0.11; Si 1.43 -1.92 -1.50; Ti -2.28 1.43 1.05; O 1.70 2.57 -0.12; Si 0.68 -3.12 1.16; Ti -2.97 -0.63 -1.57; O 0.39 -2.42 2.54; O -2.46 -2.28 -1.22"}, "highest_top": {"distance_from_the_lowest_site_Å": 7.8, "film's_bonds_changed_since_then": {"broken": {"Ti–O": 1}}, "neighbours_Å": "O 2.05, O 2.16, O 2.22, O 2.43, O 2.61", "guest's_Bader_charge_e": 1.55, "cell's_moment_μB": 4.0, "guest's_Hirshfeld_moment_μB": 3.72, "highest_filled_level": {"over_the_film's_valence_edge_eV": 0.28, "share_on_the_guest": 0.82}, "lowest_empty_level": {"over_the_film's_valence_edge_eV": 1.47, "share_on_the_guest": 0.73}, "film's_strain_energy_eV": 2.23, "atoms_within_3.6_Å_of_the_guest_xyz": "O -0.03 -0.89 1.85; O 0.39 -1.94 -0.86; O -2.16 0.48 -0.04; O 1.93 0.98 -1.12; O -0.26 1.74 -1.92; O 2.36 -1.26 0.78; Si -2.91 -1.03 0.05; O -2.22 -1.86 -1.14; Si 1.25 2.37 -1.65; Si -0.87 -2.56 -1.72; Ti 3.22 0.22 -0.04; Si -1.50 -1.08 2.66; O 2.72 1.28 1.34; O -2.52 -1.59 1.51; Ti 1.64 -1.67 2.47; Ti 2.23 -2.56 -0.88; Si -2.98 1.83 -0.65"}, "hops": [{"top_eV": 0.87, "neighbours_at_the_top_Å": "O 1.99, O 2.12, O 2.26, O 2.34, O 2.51", "next_site_eV": 0.53, "neighbours_there_Å": "O 1.95, O 2.02, O 2.04, O 2.20", "guest_moves_Å": 2.0, "film's_largest_move_Å": 1.0}, {"top_eV": 0.96, "neighbours_at_the_top_Å": "O 2.00, O 2.05, O 2.26, O 2.32", "next_site_eV": 0.37, "neighbours_there_Å": "O 2.01, O 2.06, O 2.07, O 2.15", "guest_moves_Å": 1.8, "film's_largest_move_Å": 0.8}, {"top_eV": 0.82, "top_is": "the highest point of a pull or a band, as no saddle converged", "neighbours_at_the_top_Å": "O 2.04, O 2.05, O 2.07, O 2.55, O 2.55", "next_site_eV": 0.48, "neighbours_there_Å": "O 1.96, O 2.01, O 2.13, O 2.18, O 2.63", "guest_moves_Å": 1.0, "film's_largest_move_Å": 0.6}, {"top_eV": 0.88, "neighbours_at_the_top_Å": "O 1.99, O 2.02, O 2.25, O 2.35, O 2.62", "next_site_eV": 0.41, "neighbours_there_Å": "O 1.98, O 2.00, O 2.11, O 2.11", "guest_moves_Å": 2.3, "film's_largest_move_Å": 1.1, "lesser_sites_passed": 2}, {"top_eV": 1.14, "neighbours_at_the_top_Å": "O 2.05, O 2.16, O 2.22, O 2.43, O 2.61", "next_site_eV": 0.57, "neighbours_there_Å": "O 2.03, O 2.06, O 2.13, O 2.20", "guest_moves_Å": 4.8, "film's_largest_move_Å": 0.5, "lesser_sites_passed": 6}, {"top_eV": 1.06, "neighbours_at_the_top_Å": "O 2.02, O 2.02, O 2.08", "next_site_eV": 0.56, "neighbours_there_Å": "O 2.00, O 2.04, O 2.14, O 2.17", "guest_moves_Å": 1.4, "film's_largest_move_Å": 0.7}], "film's_bonds_changed_at_the_end": {"broken": {"Ti–O": 1}, "made": {"Ti–O": 3}}, "lasting_change_in_the_film_eV": 0.0}}}, "doubts": ["Some of these results are doubtful; see the notes after them."], "notes_on_the_results": {"doubts": ["At the lowest site in cell 1, in r²SCAN, r²SCAN+rVV10 and PBEsol, an electron lies in the film, away from the guest.", "At the lowest site in cell 1, in HSE06 and DD-PBE0, much of the spin lies in the film, away from the guest.", "At the highest top in cell 1, in r²SCAN, r²SCAN+rVV10, PBEsol and HSE06, an electron lies in the film, away from the guest.", "At the highest top in cell 1, in DD-PBE0, much of the spin lies in the film, away from the guest.", "At the highest top in cell 1, the state in r²SCAN, r²SCAN+rVV10, PBEsol, HSE06 and DD-PBE0 has a moment of about 4 μB, but the structure was found with 2.", "At the highest top in cell 1, the program questions the state or energy in HSE06 and DD-PBE0 (changed_orbitals).", "In cell 1 the single points put the barrier far from the search's own, so an electronic state probably differs.", "In the single step over the highest top in cell 1, one of the film's atoms moves 1.6 Å, and the guest only 0.2 Å. That may be what frees the guest, or a lower chain may avoid it."]}, "run_times": ["further relaxations at one charge, in r²SCAN at the searches' cutoff, in our DFT code, 2 runs (109 atoms): 147 to 268 s each on one H100.", "a stretch of the search for hops, in r²SCAN at the searches' cutoff, in our DFT code, 5 runs (109 atoms): 1,175 to 4,286 s each on one H100.", "searches for saddles and their ends with a learned potential, and not DFT, 2 runs (109 atoms): 309 to 333 s each on one shared H100.", "saddles from proposed paths, in r²SCAN at the searches' cutoff, in our DFT code (109 atoms): 1,253 s on one H100.", "single points in r²SCAN, with the search for lower states, in our DFT code, 7 runs (108 to 109 atoms): 252 to 1,165 s each on 8 vCPUs (AMD EPYC 9755).", "single points in r²SCAN, then r²SCAN+rVV10, then PBEsol, with the search for lower states, in our DFT code, 6 runs (109 atoms): 233 to 939 s each on 8 vCPUs (AMD EPYC 9755).", "single points in HSE06, then DD-PBE0, with the search for lower states, in our DFT code, 6 runs (109 atoms): 37 to 77 s each on one H100.", "relaxations of the film with the guest taken out, in r²SCAN at the searches' cutoff, in our DFT code, 2 runs (108 atoms): 246 to 436 s each on 4 vCPUs (AMD EPYC 9755)."]}